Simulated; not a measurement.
{"step": "CH2CCH2* → CH2CCH* + H*", "face": "tetragonal MoSi₂(110)", "about": "Part of a network of reactions for the thermal atomic layer deposition of MoSi2 on itself. The slab was cut from the crystal at rev-vdW-DF2's lattice (a = 3.215, c = 7.867 Å), and is 6.8 Å thick, with its lowest 50% of atoms held and Mo and Si outermost. In rev-vdW-DF2 its surface energy is 8% above that of the lowest face that was tried, (112), at chemical potentials midway between those of the film's equilibria with its two neighbouring solids. In rev-vdW-DF2's tests of this slab with Cl, CO and an adatom, a finer k-mesh than the energies' moved an energy of adsorption by up to 0.005 eV (0.2%), a wider cell (where the site was the same) by 0.007 eV (0.3%), and more held layers by 0.04 eV (2.1%), where the percentages are of those energies' mean size. The film is taken to be this form of the crystal, though it may grow in another, or be amorphous.", "method": "Plane-wave PAW DFT in our DFT code. rev-vdW-DF2 made the structures and vibrations, from starts that learned potentials proposed, and r²SCAN+rVV10, optB88-vdW and RPBE are single points on those structures. optB88-vdW is close kin to rev-vdW-DF2, so their agreement shows little, and RPBE has no dispersion, so it binds large fragments too weakly. A star marks what is adsorbed. Each fragment is alone in its cell on a clean face, where a film that grows is crowded and rough. Energies are electronic, with no zero-point energy unless they say so. The slab is Mo28Si56, with its lowest 42 atoms held, in a cell of 1.25 nm² by 22.5 Å, with a dipole correction. Its k-mesh is 2×2 shifted for structures and 3×3 for energies, which are extrapolated from a Gaussian smearing of 0.2 eV. Each energy had a search for lower electronic states. rev-vdW-DF2's also tested for a magnet, and the other methods have spin only where it found one. Wavenumbers are with the slab held still, so by the reduced mass the stretch of a bond to one of its atoms is too low, by up to about half where that atom is much the lighter. Reactants and products are each at their lowest found, and apart, from runs that aren't among those timed here. Free molecules and solids were relaxed in rev-vdW-DF2 too, in cells and meshes of their own, and each method has one cutoff for them and the slab. Atoms count as bonded within 1.22 times the sum of their covalent radii plus 0.1 Å, and hollows of different stacking aren't told apart.", "search": "The learned potential PET-MAD began 18 scans and 40 guesses with the bonds half made, and refined the lowest, which it also tried at 24 other places. Another learned potential climbed from 32 copies of the lowest tops. DFT tried 1 of the lowest paths, and a lower one may exist. Moves between sites and conformers are taken to be faster than the step. One calculator jumped between all these structures, which is the likely cause of any warning on its trajectory's energy.", "known_errors": ["Against 15 barriers of small molecules on Ru, Rh, Ir and NiAl, derived from measurements (three are those of functionals that match molecular beams, one of them RPBE), the mean absolute error was 0.41 eV (46% of the mean size) in rev-vdW-DF2, 0.50 (55%) in r²SCAN+rVV10, 0.35 (39%) in optB88-vdW and 0.16 (18%) in RPBE. On average rev-vdW-DF2 put the 7 from the gas 0.56 eV (77%) too low, the 5 splittings on the surface 0.29 eV (31%) too low and the 3 recombinations 0.28 eV (22%) too high. In rev-vdW-DF2, 29 differences between them of over 0.2 eV (0.87 on average) were 58% off, and 86% had the right sign. So rev-vdW-DF2 missed our pass mark (0.2 eV and 25%, with differences under 50% off and 85% right in sign). RPBE met it. Trends between faces are barely tested. No measured case had a halogen, a precursor or a large ligand, or was on Mo or a silicide.", "A random 162 steps were searched again on PET-MAD alone, about three times as hard and from another seed. In rev-vdW-DF2 its top was over 0.1 eV lower (about 14% of a typical barrier) in 24, and that much higher in 11. Only 10 of the lower ones were converged saddles that lead to the products, and those were at most 0.5 eV lower.", "As a test of the program alone, VASP made r²SCAN+rVV10 single points on the same structures for 1099 steps of smaller fragments without spin. Its barriers differed from our DFT code's by a mean 0.004 eV (0.6% of their mean size), and by at most 0.03."], "outcome": "The top is a saddle that was converged on DFT's forces, with a negative curvature along its mode. DFT relaxations from its two sides gave the structures before and after it. Those could stop at 0.05 eV/Å, so either may be a shelf and no true minimum.", "top_above_the_reactants_eV": {"rev-vdW-DF2": 0.6, "r²SCAN+rVV10": 0.68, "optB88-vdW": 0.61, "RPBE": 0.64, "range": "0.08 eV, 13% of their mean size (0.08 eV without RPBE)"}, "top_above_the_free_molecule_eV": {"rev-vdW-DF2": -1.84, "r²SCAN+rVV10": -1.95, "optB88-vdW": -1.71, "RPBE": -0.74, "range": "1.21 eV, 78% of their mean size (0.24 eV without RPBE)", "signs": "agree"}, "reaction_energy_eV": {"rev-vdW-DF2": 0.14, "r²SCAN+rVV10": 0.2, "optB88-vdW": 0.12, "RPBE": 0.19, "range": "0.08 eV, 49% of their mean size (0.08 eV without RPBE)", "signs": "agree"}, "rates": {"about": "By transition-state theory, at kT/h over the highest in free energy of the top and the two sides, with no tunnelling, diffusion or count of equivalent paths. Where two fragments meet, a constant is per site, and is to be multiplied by both coverages. The adsorbate's atoms vibrate harmonically on a rigid slab, with imaginary modes and those under 50 cm⁻¹ raised to that, which understates the entropy of what is loosely bound.", "°C": [200, 300, 400], "forward": {"rev-vdW-DF2_zero_point_change_to_the_top_eV": -0.14, "rev-vdW-DF2_prefactor_over_the_top_at_300_°C_per_s": "1.2e+13", "log10_rate_constant_per_s": {"rev-vdW-DF2": [8.1, 9.1, 9.7], "r²SCAN+rVV10": [7.2, 8.3, 9.1], "optB88-vdW": [7.9, 8.9, 9.6], "RPBE": [7.7, 8.7, 9.4], "range": [0.9, 0.8, 0.6], "range_without_RPBE": [0.9, 0.8, 0.6]}}, "backward": {"rev-vdW-DF2_zero_point_change_to_the_top_eV": -0.03, "rev-vdW-DF2_prefactor_over_the_top_at_300_°C_per_s": "7.8e+12", "log10_rate_constant_per_s": {"rev-vdW-DF2": [8.3, 9.1, 9.7], "r²SCAN+rVV10": [8.0, 8.9, 9.5], "optB88-vdW": [7.9, 8.8, 9.4], "RPBE": [8.4, 9.2, 9.8], "range": [0.5, 0.4, 0.4], "range_without_RPBE": [0.4, 0.3, 0.3]}}, "from_the_gas": {"about": "Of an ideal gas that is trapped at every collision, and then either leaves or takes this step, on 15 sites a nm².", "collisions_per_site_and_s_at_10_Pa": [13000.0, 12000.0, 11000.0], "log10_chance_per_collision": {"rev-vdW-DF2": [0.0, 0.0, 0.0], "r²SCAN+rVV10": [0.0, 0.0, 0.0], "optB88-vdW": [0.0, 0.0, 0.0], "RPBE": [0.0, 0.0, 0.0], "range": [0.0, 0.0, 0.0], "range_without_RPBE": [0.0, 0.0, 0.0]}}}, "in_rev-vdW-DF2": {"apart": {"CH2CCH2*": "C to 1 Mo and 1 Si (×2); H to 1 Mo; C to 1 Mo", "CH2CCH*": "C to 1 Mo and 1 Si (×2); C to 1 Mo", "H*": "H to 1 Mo"}, "along_the_path": {"before": {"eV_against_the_top_on_the_structures_mesh": -0.59, "parting_C1–H3_Å": 1.15, "bonded": "C to 1 Mo and 1 Si (×2); H to 1 Mo; C to 1 Mo"}, "top": {"eV_against_the_top_on_the_structures_mesh": 0.0, "parting_C1–H3_Å": 1.77, "bonded": "C to 1 Mo and 1 Si (×2); H to 1 Mo; C to 1 Mo"}, "after": {"eV_against_the_top_on_the_structures_mesh": -0.21, "parting_C1–H3_Å": 2.64, "bonded": "C to 1 Mo and 1 Si (×2); H to 1 Mo; C to 1 Mo"}}, "at_the_top": {"bonds_to_the_slab_Å": {"C1–Si(s)": [1.88], "C1–Mo(s)": [2.4], "H3–Mo(s)": [1.77], "C4–Si(s)": [1.89], "C4–Mo(s)": [2.46], "C5–Mo(s)": [2.44]}, "own_bonds_Å": {"C1–H2": 1.1, "C1–C4": 1.46, "C4–C5": 1.4, "C5–H6": 1.09, "C5–H7": 1.09}, "bader_charge_e": -1.8, "bader_charges_e": {"C1": -0.8, "H2": 0.05, "H3": -0.18, "C4": -0.75, "C5": -0.19, "H6": 0.03, "H7": 0.03}, "work_function_eV": {"clean": 4.45, "with_it": 4.37}, "d_band_centre_of_the_bonded_atoms_when_clean_eV": -0.11, "largest_move_of_a_slab_atom_Å": 0.21, "wavenumbers_cm-1": "793i 163 214 313 343 423 470 487 622 630 807 849 901 1050 1127 1327 1449 1668 3002 3013 3078", "structure_Å": "C1 0.00 0.00 1.54; H2 0.54 -0.31 2.45; H3 -1.19 -1.30 1.67; C4 -0.79 1.23 1.54; C5 -0.58 2.40 2.28; H6 -1.39 3.11 2.42; H7 0.20 2.42 3.05; Si(s) 0.98 0.37 -0.02; Mo(s) -0.86 -1.58 -0.04; Si(s) -1.88 0.95 0.03; Mo(s) -0.01 2.96 -0.02"}}, "notes": ["No barrier was sought between the gas and its adsorbed state."], "run_times": ["a search for a fragment's poses with the learned potential PET-MAD (91 atoms): 502 s on 16 vCPUs (AMD EPYC).", "a search for a step's saddles with the learned potential PET-MAD (91 atoms): 829 s on 16 vCPUs (Intel Xeon).", "rev-vdW-DF2 search for a saddle and its ends in our DFT code, with the learned potential PET-MAD choosing the steps (91 atoms): 414 s on 16 vCPUs (AMD EPYC).", "rev-vdW-DF2 relaxation of a slab in our DFT code (84 atoms): 23 s on 16 vCPUs (AMD EPYC).", "rev-vdW-DF2 single point on a slab in our DFT code, with a search for lower electronic states, 3 runs (84 to 91 atoms): 35 to 708 s each on 16 vCPUs (AMD EPYC, Intel Xeon).", "r²SCAN+rVV10 single point on a slab in our DFT code, with a search for lower electronic states, 2 runs (84 to 91 atoms): 251 to 383 s each on 16 vCPUs (Intel Xeon).", "optB88-vdW single point on a slab in our DFT code, with a search for lower electronic states, 2 runs (84 to 91 atoms): 63 to 150 s each on 16 vCPUs (Intel Xeon).", "RPBE single point on a slab in our DFT code, with a search for lower electronic states, 2 runs (84 to 91 atoms): 56 to 101 s each on 16 vCPUs (AMD EPYC, Intel Xeon).", "searches for saddles and their ends with a learned potential, and not DFT (91 atoms): 13 s on one shared H100.", "rev-vdW-DF2 force constants of an adsorbate by finite differences in our DFT code, 2 runs (91 atoms): 233 to 850 s each on 16 vCPUs (AMD EPYC, Intel Xeon)."]}